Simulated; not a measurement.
{"formula": "Co13Pt3", "space_group": "P-6m2", "property": "relaxed structure and formation energy", "method": {"name": "r²SCAN", "program": "dft", "known_error": "On magnetic metals in our tests, it missed measured formation enthalpies by 0.08 eV per atom and volumes by 2% on average. Its competing phases and elements may have used one too. Put on one zero, their energies agreed within 0.13 meV per atom in nine of ten, but about one magnetic run in fifty ended in another state."}, "notes": ["A learned potential took the relaxation's first steps, and DFT finished it. No distortion of lower symmetry was looked for, except any that an order of spins or orbitals brings, so the crystal may be unstable against one.", "The values with spin–orbit coupling rest on a further run, with no atom moved and the spins started along c. All the others leave it out.", "The hull is built from a list of measured and predicted phases of these elements, in the same method. Most of those were relaxed by a learned potential and then loosely by DFT, which in a few left the potential's cell as it was.", "In our tests the cohesive energies of 22 transition metals missed by 0.4 eV per atom on average, and a compound carries its elements' errors in proportion.", "The states at the Fermi level are averaged over about 0.1 eV.", "A label such as Co1 counts that element's sites, in the structure's order.", "The formation energy is relative to ferromagnetic fcc Co (lower in r²SCAN than its usual form) and fcc Pt.", "Our list of phases has no other structure of this formula, so none was compared.", "r²SCAN puts the magnetic metals Cr, Fe and Co too low in energy beside many of their compounds, so one that has been made can seem unstable, most of all where that element is among its competing phases. In our tests, the formation energies of CoSb, Co₂P, Zr₂Co, HfCo₂, FeGe, FeSi and Cr₃Si lay about 0.1 to 0.2 eV per atom above measured ones, but those of Pt's alloys with Cr or Fe (CrPt₃, FePt, FePt₃ and Fe₃Pt) lay about as far below.", "r²SCAN can give a metal moments that are too large, or that the real one lacks, and can choose the wrong order."], "structure": {"cell": {"a": 5.125, "c": 8.257}, "sites": [["Co", "1a", 0, 0, 0], ["Co", "3j", 0.4937, 0.5063, 0], ["Co", "3k", 0.8425, 0.1575, 0.5], ["Co", "6n", 0.163, 0.837, 0.2454], ["Pt", "1d", "1/3", "2/3", 0.5], ["Pt", "2i", "2/3", "1/3", 0.2503]], "relaxed_in": "r²SCAN", "before_relaxation": {"source": "a calculated one from the Alexandria database", "space_group": "P-6m2", "cell": {"a": 5.166, "c": 8.28}, "sites": [["Co", "1a", 0, 0, 0], ["Co", "3j", 0.4935, 0.5065, 0], ["Co", "3k", 0.8423, 0.1577, 0.5], ["Co", "6n", 0.1616, 0.8384, 0.2441], ["Pt", "1d", "1/3", "2/3", 0.5], ["Pt", "2i", "2/3", "1/3", 0.2501]]}}, "values": {"formation_energy_eV_per_atom": -0.048, "energy_above_hull_meV_per_atom": 40, "cohesive_energy_eV_per_atom": 4.95, "band_gap_eV": 0.0, "states_at_fermi_level_per_eV_per_atom": 0.82, "unenhanced_sommerfeld_coefficient_mJ_per_K2_per_mol_of_atoms": 1.94, "density_g_per_cm3": 11.95, "volume_Å3_per_atom": 11.74, "magnetic_order": "ferromagnetic", "kind_of_order_is_decided_in_this_method": true, "net_moment_μB_per_formula_unit": 25.66, "formation_energy_with_spin_orbit_eV_per_atom": -0.046, "band_gap_with_spin_orbit_eV": 0.0, "states_at_fermi_level_with_spin_orbit_per_eV_per_atom": 0.83, "dimensions_of_bonding": 3, "is_polar": false, "nearest_neighbours_Å": {"Co–Co": 2.42, "Co–Pt": 2.56}, "neighbours": {"Co1": "12 Co (6 at 2.49 and 6 at 2.56 Å) [anticuboctahedron]", "Co2": "10 Co at 2.47 to 2.66 Å and 2 Pt at 2.57 Å [anticuboctahedron]", "Co3": "8 Co (2 at 2.42, 4 at 2.54 and 2 at 2.70 Å) and 4 Pt (2 at 2.56 and 2 at 2.59 Å) [anticuboctahedron]", "Co4": "9 Co at 2.49 to 2.62 Å and 3 Pt (2 at 2.56 and 1 at 2.59 Å) [cuboctahedron]", "Pt1": "12 Co (6 at 2.56 and 6 at 2.59 Å) [anticuboctahedron]", "Pt2": "12 Co (6 at 2.56, 3 at 2.57 and 3 at 2.59 Å) [cuboctahedron]"}, "shortest_distances_of_other_pairs_Å": {"Pt–Pt": 3.61}, "lowest_mixture_of_other_formulas": [{"formula": "Co3Pt", "space_group": "P6_3/mmc", "share_of_atoms": 0.75, "formation_energy_eV_per_atom": -0.117, "structure_is_from": "the Materials Project"}, {"formula": "Co", "share_of_atoms": 0.25}], "energy_above_that_mixture_meV_per_atom": 40}, "notes_on_the_results": {"notes": ["The relaxed crystal is itself among the listed phases, one from Alexandria."]}, "run_times": {"relaxation_and_ground_state": ["The learned potential PET-OMat, first guess at the structure, which DFT may not use (16 atoms): 7 s on 4 vCPUs (AMD EPYC).", "r²SCAN single point, 8 runs (16 atoms): from 22 s (75 k-points, spin-polarised) to 62 s (320 k-points, spin-polarised, light settings) on 4 vCPUs (AMD EPYC), summing to 6.4 min.", "r²SCAN single point, 4 runs (16 atoms, spin-polarised): from 22 s (320 k-points, light settings) to 51 s (600 k-points) on 16 vCPUs (AMD EPYC), summing to 2.6 min.", "r²SCAN relaxation, 6 runs (16 atoms, spin-polarised): from 28 s (320 k-points, 2 steps) to 59 s (320 k-points, 7 steps) on 16 vCPUs (AMD EPYC), summing to 4.9 min.", "r²SCAN single point, 2 runs (16 atoms, 320 k-points, spin-polarised, light settings): 1.9 to 4.0 min each on 4 vCPUs (AMD EPYC).", "r²SCAN single point (16 atoms, 320 k-points, spin-polarised, light settings): 5.1 min on 32 vCPUs (AMD EPYC).", "r²SCAN single point (16 atoms, 320 k-points, spin-polarised, light settings): 3.3 min on 16 vCPUs (AMD EPYC).", "r²SCAN single point, with its SCF unconverged (16 atoms, 320 k-points, spin-polarised, light settings): 7.5 min on 4 vCPUs (AMD EPYC).", "r²SCAN single point with band energies (16 atoms, 600 k-points, bands at 125 k-points, spin-polarised): 78 s on 16 vCPUs (AMD EPYC).", "r²SCAN single point with density of states (16 atoms, 144 k-points, 1,152-point k-mesh for the density of states, spin-polarised): 38 s on 16 vCPUs (AMD EPYC).", "r²SCAN+SOC single point with density of states (16 atoms, 144 k-points, 1,152-point k-mesh for the density of states): 8.7 min on 16 vCPUs (AMD EPYC).", "Together these used 9.8 vCPU-hours."]}}